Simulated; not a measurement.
{"formula": "MnAl2AsO8", "space_group": "Cmmm", "property": "Bader charges", "method": {"name": "r²SCAN+U (U = 1.7 eV on Mn), with Bader's analysis of the density", "program": "our DFT code", "known_error": "In our tests on over 100 crystals, our DFT code's and VASP's mean charges of an element differed by 0.01 e in the median, and by about 0.3 e at most, in perchlorates, where our DFT code's match a calculation with all the electrons."}, "notes": ["Sites are numbered by element in the order of the structure's list, and are given only where an element's atoms differ by 0.05 e or more.", "A Bader charge is not an oxidation state: in a salt it's usually smaller, and in an alloy it also counts how the atoms share the space.", "Our own script averages the atoms' charges, and gives any maximum of the density on a bond between two like atoms of a non-metal or metalloid to those atoms.", "Electrons between the atoms, as in an electride, count as an atom's unless the density has a maximum there.", "The remaining notes are on the crystal's structure and ground state.", "r²SCAN+U can choose the wrong magnetic order, or give one to a crystal that really has none."], "caution": "The crystal's structure or ground state is in some doubt; see the notes after the results.", "structure": {"cell": {"a": 6.084, "b": 6.273, "c": 5.696}, "sites": [["Mn", "2a", 0, 0, 0], ["Al", "4l", 0, 0.5, 0.2516], ["As", "2d", 0, 0, 0.5], ["O", "4g", 0.3046, 0, 0], ["O", "4h", 0.2989, 0, 0.5], ["O", "8n", 0, 0.1927, 0.2572]], "relaxed_in": "r²SCAN+U (U = 1.7 eV on Mn)", "starting_structure": "a calculated one from the Alexandria database"}, "values": {"mean_charges_e": {"Mn": 2.08, "Al": 2.6, "As": 2.94, "O": -1.28}, "charges_of_unlike_sites_e": {"O1": -1.28, "O2": -1.41, "O3": -1.21}, "mean_basin_volumes_Å3": {"Mn": 6.5, "Al": 3.1, "As": 5.7, "O": 11.3}}, "ground_state": {"method": "r²SCAN+U", "program": "our DFT code", "energy_above_hull_meV_per_atom": 67, "magnetic_order": "ferromagnetic", "kind_of_order_is_decided_in_this_method": false}, "notes_on_the_results": {"notes": ["The remaining notes are on the crystal's structure and ground state.", "The magnetic order is undecided, since the lowest states are too close to rank with confidence.", "The ground state's Fermi level lies about 0.7 eV below a gap of about 1.5 eV, with 1 hole between them for every 12 atoms.", "The crystal comes out as a metal with its U, which suits insulators: a U favours moments, and an order of charges or orbitals that would open a gap can be missed."]}, "run_times": {"this_property": ["Our DFT code, r²SCAN+U single point with Bader charges (12 atoms, 768 k-points, spin-polarised): 29 s on 16 vCPUs (AMD EPYC)."]}}